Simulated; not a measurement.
{"formula": "Ba8HfTi7O24", "space_group": "I4mm", "property": "effective masses", "method": {"name": "r²SCAN without spin–orbit coupling or phonons, as the bare bands' conductivity masses, averaged over each edge's carriers at 300 K", "program": "The DFT code and BoltzTraP2 26.3.1", "known_error": "In our tests against HSE06 with spin–orbit coupling, r²SCAN's mean masses were 8% off for the electrons of 12 semiconductors and 13% off for the holes of nine, which were mostly too light."}, "notes": ["A carrier's mass is the harmonic mean over directions.", "The distance to the next band is the least at one k-point, among the states within 0.1 eV of the edge.", "Values are capped at 50 mₑ. A heavier mass is only rough, and the interpolation's noise can make it far too light.", "The calculated cell is nearly 8 copies of a smaller one. That folds the bands, so the next band can be the same one, brought from another wavevector.", "The remaining notes are on the crystal's structure and ground state.", "The gap in r²SCAN is typically 20 to 30% too narrow, by our tests."], "structure": {"cell": {"a": 8.004, "c": 16.408}, "sites": [["Ba", "8c", 0.2456, 0.2456, 0], ["Ba", "8c", 0.2483, 0.2483, 0.2525], ["Hf", "2a", 0, 0, 0.6262], ["Ti", "2a", 0, 0, 0.1311], ["Ti", "2a", 0, 0, 0.3797], ["Ti", "2a", 0, 0, 0.877], ["Ti", "4b", 0, 0.5, 0.1319], ["Ti", "4b", 0, 0.5, 0.3809], ["O", "2a", 0, 0, 0.2435], ["O", "2a", 0, 0, 0.4927], ["O", "2a", 0, 0, 0.7496], ["O", "2a", 0, 0, 0.9913], ["O", "4b", 0, 0.5, 0.2432], ["O", "4b", 0, 0.5, 0.4914], ["O", "8d", 0.2488, 0, 0.3715], ["O", "8d", 0.2488, 0, 0.1221], ["O", "8d", 0.2513, 0, 0.8718], ["O", "8d", 0.2582, 0, 0.6202]], "relaxed_in": "r²SCAN", "starting_structure": "an ordered model of a disordered alloy, made by putting other elements into a structure from the Materials Project or the Crystallography Open Database and relaxing it with the learned potential PET-OMat"}, "values": {"electron_mass_mₑ": 0.75, "electron_masses_by_direction_mₑ": {"in the ab plane": 0.5, "along c": "over 50"}, "electron_density_of_states_mass_mₑ": 1.7, "effective_density_of_conduction_states_at_300_K_per_cm3": 5.4e+19, "distance_to_the_next_conduction_band_eV": 0.31, "hole_mass_mₑ": 1.7, "hole_masses_by_direction_mₑ": {"in the ab plane": 1.1, "along c": "over 50"}, "hole_density_of_states_mass_mₑ": 3.3, "effective_density_of_valence_states_at_300_K_per_cm3": 1.5e+20, "distance_to_the_next_valence_band_eV": 0.03}, "ground_state": {"method": "r²SCAN", "program": "dft", "energy_above_hull_meV_per_atom": 6, "magnetic_order": "none"}, "notes_on_the_results": {"notes": ["Electrons: 0.50 mₑ in the ab plane and 320 along c, with a harmonic mean of 0.75. Their density-of-states mass, with all bands and valleys, is 1.67 mₑ. At the edge's own wavevector, the next band lies 0.37 eV higher. Among the states within 0.1 eV of the edge, that vertical distance falls to about 0.31 eV.", "Holes: 1.15 mₑ in the ab plane and 530 along c, with a harmonic mean of 1.72. Their density-of-states mass, with all bands and valleys, is 3.34 mₑ. At the edge's own wavevector, the next band lies 0.05 eV lower. Among the states within 0.1 eV of the edge, that vertical distance falls to about 0.03 eV."]}, "run_times": {"this_property": ["r²SCAN single point with band energies, 5 runs (40 atoms, 16 k-points): from 13 s (bands at 18 k-points) to 3.4 min (bands at 320 k-points) on 16 vCPUs (AMD EPYC), summing to 8.3 min.", "BoltzTraP2, band interpolation and Boltzmann transport (40 atoms, 12 bands, 171 irreducible k-points): 4 s on 4 vCPUs (Intel Xeon).", "Together these used 2.2 vCPU-hours."]}}